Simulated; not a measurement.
{"material": "amorphous B₀.₆Ta₀.₄O₁.₉ on GaN", "family": "amorphous insulators on GaN and silicon carbide", "design": {"channel": "GaN", "host": "B", "guest": "Ta", "share": 0.4, "nitrogen": 0}, "what": "one periodic stack of amorphous B₀.₆Ta₀.₄O₁.₉ and GaN(0001), with two interfaces", "formula": "Ga120Ta16B24H18N120O85", "method": "Quenched from the melt with the learned potential PET-MAD, and partly relaxed in r²SCAN with the channel's inner planes held. The barriers use this stack's line-up, HSE06 edges for the channel, and dielectric-dependent PBE0 edges for the vibrating glass. The channel is two mirrored halves, whose backs are capped with hydrogen and face each other across a gap.", "check_against_measurements": {"summary": "Barriers for holes were compared with 18 photoemission values from three groups, mostly of simple oxides on GaN. A change of insulator within one group's values was 0.63 eV off, against 1.03 eV for predicting no change, but among the metal oxides alone it was hardly better than predicting no change. Barriers for electrons failed the same check (1.6 eV off, no better than no change), and oxynitrides, the interface's own dipole and the other properties are unchecked.", "properties": {"barrier for holes": {"bar": "missed, with an error in a change of 0.63 eV, where 0.5 was allowed and predicting no change gives 1.03", "least_change_taken_as_resolved": "0.65 eV"}}, "failed": {"barrier for electrons": "an error in a change of 1.63 eV, against a bar of 0.50 and 1.60 for predicting no change"}}, "known_limit": "Against 12 measured cases on GaN and SiC, ten of this method's conduction edges were within about 0.8 eV, as often high as low. MgO's was about 3 eV too low, and that of an oxide of Al and Ti 1.5 eV too high. So a change in the barrier for electrons between insulators was no better than predicting none.", "caveats": ["By our own rule, a cell is partly crystallised if its cations' strongest Bragg peak is over half a perfect crystal's. Glassy ones have 0.15 to 0.4 of it, and some lie between.", "The hybrid's gaps of these glasses can miss those of real films by about 2 eV either way. Silica's is 9.9 eV against a measured 8.9 (Afanas'ev and Stesmans, 2000), and MgO's barriers on GaN are 2.3 eV for holes and 0.1 for electrons, against a measured 1.2 and 2.8 (Supardan and colleagues, 2019)."], "quench_ps": 13.8, "partly_crystallised": false, "strongest_bragg_peak_of_the_cations": 0.254, "barriers_ev": {"electrons": 2.299, "holes": 1.314}, "r2scan_gap_at_one_k_point_ev": 1.941, "largest_force_left_ev_angstrom": 0.134, "structure_from_learned_potential": {"lattice_angstrom": [[9.567, 5.524, 0.0], [-9.567, 5.524, 0.0], [0.0, 0.0, 46.057]], "sites_fractional": [["Ga", 0.9979, 0.5021, 0.607], ["Ga", 0.1681, 0.8428, 0.6069], ["Ga", 0.9982, 0.9998, 0.6072], ["Ga", 0.1663, 0.3381, 0.6095], ["Ga", 0.329, 0.6722, 0.6088], ["Ga", 0.3241, 0.1595, 0.6113], ["Ga", 0.4982, 0.5101, 0.6122], ["Ga", 0.6659, 0.8355, 0.6056], ["Ga", 0.5101, 0.0141, 0.6134], ["Ga", 0.6697, 0.3399, 0.6122], ["Ga", 0.8303, 0.6635, 0.6098], ["Ga", 0.8357, 0.1694, 0.6083], ["N", 0.1661, 0.6718, 0.5938], ["N", 0.3415, 0.0038, 0.5955], ["N", 0.1651, 0.1706, 0.5955], ["N", 0.3322, 0.5065, 0.5959], ["N", 0.4966, 0.8398, 0.5968], ["N", 0.4957, 0.3352, 0.6], ["N", 0.6653, 0.667, 0.595], ["N", 0.8346, 0.0039, 0.5934], ["N", 0.6707, 0.1754, 0.596], ["N", 0.8302, 0.4994, 0.5944], ["N", 0.996, 0.8319, 0.5946], ["N", 0.0003, 0.3366, 0.5949], ["Ga", 0.1668, 0.6672, 0.5521], ["Ga", 0.3357, 0.0009, 0.5532], ["Ga", 0.1669, 0.1675, 0.553], ["Ga", 0.3335, 0.5009, 0.5533], ["Ga", 0.4985, 0.835, 0.5534], ["Ga", 0.4996, 0.3336, 0.5548], ["Ga", 0.6664, 0.6658, 0.5529], ["Ga", 0.8341, 0.0012, 0.5519], ["Ga", 0.6668, 0.1679, 0.5536], ["Ga", 0.8323, 0.4994, 0.5527], ["Ga", 0.9988, 0.8324, 0.5525], ["Ga", 0.0001, 0.3334, 0.5527], ["N", 0.0, 0.5, 0.5389], ["N", 0.1667, 0.8333, 0.5389], ["N", 0.0, 0.0, 0.5389], ["N", 0.1667, 0.3333, 0.5389], ["N", 0.3333, 0.6667, 0.5389], ["N", 0.3333, 0.1667, 0.5389], ["N", 0.5, 0.5, 0.5389], ["N", 0.6667, 0.8333, 0.5389], ["N", 0.5, 0.0, 0.5389], ["N", 0.6667, 0.3333, 0.5389], ["N", 0.8333, 0.6667, 0.5389], ["N", 0.8333, 0.1667, 0.5389], ["Ga", 0.0, 0.5, 0.4964], ["Ga", 0.1667, 0.8333, 0.4964], ["Ga", 0.0, 0.0, 0.4964], ["Ga", 0.1667, 0.3333, 0.4964], ["Ga", 0.3333, 0.6667, 0.4964], ["Ga", 0.3333, 0.1667, 0.4964], ["Ga", 0.5, 0.5, 0.4964], ["Ga", 0.6667, 0.8333, 0.4964], ["Ga", 0.5, 0.0, 0.4964], ["Ga", 0.6667, 0.3333, 0.4964], ["Ga", 0.8333, 0.6667, 0.4964], ["Ga", 0.8333, 0.1667, 0.4964], ["N", 0.1667, 0.6667, 0.4825], ["N", 0.3333, 1.0, 0.4825], ["N", 0.1667, 0.1667, 0.4825], ["N", 0.3333, 0.5, 0.4825], ["N", 0.5, 0.8333, 0.4825], ["N", 0.5, 0.3333, 0.4825], ["N", 0.6667, 0.6667, 0.4825], ["N", 0.8333, 1.0, 0.4825], ["N", 0.6667, 0.1667, 0.4825], ["N", 0.8333, 0.5, 0.4825], ["N", 0.0, 0.8333, 0.4825], ["N", 1.0, 0.3333, 0.4825], ["Ga", 0.1667, 0.6667, 0.44], ["Ga", 0.3333, 1.0, 0.44], ["Ga", 0.1667, 0.1667, 0.44], ["Ga", 0.3333, 0.5, 0.44], ["Ga", 0.5, 0.8333, 0.44], ["Ga", 0.5, 0.3333, 0.44], ["Ga", 0.6667, 0.6667, 0.44], ["Ga", 0.8333, 1.0, 0.44], ["Ga", 0.6667, 0.1667, 0.44], ["Ga", 0.8333, 0.5, 0.44], ["Ga", 0.0, 0.8333, 0.44], ["Ga", 1.0, 0.3333, 0.44], ["N", 0.0, 0.5, 0.4261], ["N", 0.1667, 0.8333, 0.4261], ["N", 0.0, 0.0, 0.4261], ["N", 0.1667, 0.3333, 0.4261], ["N", 0.3333, 0.6667, 0.4261], ["N", 0.3333, 0.1667, 0.4261], ["N", 0.5, 0.5, 0.4261], ["N", 0.6667, 0.8333, 0.4261], ["N", 0.5, 0.0, 0.4261], ["N", 0.6667, 0.3333, 0.4261], ["N", 0.8333, 0.6667, 0.4261], ["N", 0.8333, 0.1667, 0.4261], ["Ga", 0.0, 0.5, 0.3836], ["Ga", 0.1667, 0.8333, 0.3836], ["Ga", 0.0, 0.0, 0.3836], ["Ga", 0.1667, 0.3333, 0.3836], ["Ga", 0.3333, 0.6667, 0.3836], ["Ga", 0.3333, 0.1667, 0.3836], ["Ga", 0.5, 0.5, 0.3836], ["Ga", 0.6667, 0.8333, 0.3836], ["Ga", 0.5, 0.0, 0.3836], ["Ga", 0.6667, 0.3333, 0.3836], ["Ga", 0.8333, 0.6667, 0.3836], ["Ga", 0.8333, 0.1667, 0.3836], ["N", 0.1667, 0.6667, 0.3697], ["N", 0.3333, 1.0, 0.3697], ["N", 0.1667, 0.1667, 0.3697], ["N", 0.3333, 0.5, 0.3697], ["N", 0.5, 0.8333, 0.3697], ["N", 0.5, 0.3333, 0.3697], ["N", 0.6667, 0.6667, 0.3697], ["N", 0.8333, 1.0, 0.3697], ["N", 0.6667, 0.1667, 0.3697], ["N", 0.8333, 0.5, 0.3697], ["N", 0.0, 0.8333, 0.3697], ["N", 1.0, 0.3333, 0.3697], ["H", 0.3333, 1.0, 0.3476], ["H", 0.1667, 0.1667, 0.3476], ["H", 0.3333, 0.5, 0.3476], ["H", 0.5, 0.8333, 0.3476], ["H", 0.6667, 0.6667, 0.3476], ["H", 0.6667, 0.1667, 0.3476], ["H", 0.8333, 0.5, 0.3476], ["H", 0.0, 0.8333, 0.3476], ["H", 1.0, 0.3333, 0.3476], ["Ga", 0.0031, 0.5007, 0.9984], ["Ga", 0.1697, 0.8394, 0.0003], ["Ga", 0.0015, 0.9966, 0.9996], ["Ga", 0.1686, 0.3351, 0.0008], ["Ga", 0.3352, 0.669, 0.0019], ["Ga", 0.3374, 0.1681, 0.0017], ["Ga", 0.5007, 0.5022, 1.0], ["Ga", 0.6673, 0.8318, 0.9996], ["Ga", 0.5037, 0.0024, 0.999], ["Ga", 0.6679, 0.3341, 0.0074], ["Ga", 0.8334, 0.6665, 0.9995], ["Ga", 0.8375, 0.1686, 0.001], ["N", 0.1663, 0.6697, 0.0131], ["N", 0.3387, 0.0016, 0.0146], ["N", 0.1681, 0.1663, 0.0135], ["N", 0.3336, 0.5003, 0.0149], ["N", 0.5038, 0.8385, 0.0142], ["N", 0.5028, 0.3377, 0.0149], ["N", 0.6686, 0.6665, 0.0143], ["N", 0.8355, 0.9993, 0.013], ["N", 0.6678, 0.1668, 0.0145], ["N", 0.8369, 0.5002, 0.0137], ["N", 0.9996, 0.8303, 0.0143], ["N", 0.0025, 0.3364, 0.0143], ["Ga", 0.1665, 0.6672, 0.0559], ["Ga", 0.3343, 0.9996, 0.0565], ["Ga", 0.1663, 0.1664, 0.0562], ["Ga", 0.3333, 0.4999, 0.0567], ["Ga", 0.501, 0.8344, 0.0563], ["Ga", 0.499, 0.3344, 0.0575], ["Ga", 0.667, 0.6668, 0.0562], ["Ga", 0.8336, 0.9992, 0.0559], ["Ga", 0.6663, 0.1646, 0.0572], ["Ga", 0.836, 0.5021, 0.0568], ["Ga", 1.0, 0.8329, 0.0563], ["Ga", 0.0007, 0.3343, 0.0563], ["N", 0.0, 0.5, 0.0703], ["N", 0.1667, 0.8333, 0.0703], ["N", 0.0, 0.0, 0.0703], ["N", 0.1667, 0.3333, 0.0703], ["N", 0.3333, 0.6667, 0.0703], ["N", 0.3333, 0.1667, 0.0703], ["N", 0.5, 0.5, 0.0703], ["N", 0.6667, 0.8333, 0.0703], ["N", 0.5, 0.0, 0.0703], ["N", 0.6667, 0.3333, 0.0703], ["N", 0.8333, 0.6667, 0.0703], ["N", 0.8333, 0.1667, 0.0703], ["Ga", 0.0, 0.5, 0.1128], ["Ga", 0.1667, 0.8333, 0.1128], ["Ga", 0.0, 0.0, 0.1128], ["Ga", 0.1667, 0.3333, 0.1128], ["Ga", 0.3333, 0.6667, 0.1128], ["Ga", 0.3333, 0.1667, 0.1128], ["Ga", 0.5, 0.5, 0.1128], ["Ga", 0.6667, 0.8333, 0.1128], ["Ga", 0.5, 0.0, 0.1128], ["Ga", 0.6667, 0.3333, 0.1128], ["Ga", 0.8333, 0.6667, 0.1128], ["Ga", 0.8333, 0.1667, 0.1128], ["N", 0.1667, 0.6667, 0.1267], ["N", 0.3333, 1.0, 0.1267], ["N", 0.1667, 0.1667, 0.1267], ["N", 0.3333, 0.5, 0.1267], ["N", 0.5, 0.8333, 0.1267], ["N", 0.5, 0.3333, 0.1267], ["N", 0.6667, 0.6667, 0.1267], ["N", 0.8333, 1.0, 0.1267], ["N", 0.6667, 0.1667, 0.1267], ["N", 0.8333, 0.5, 0.1267], ["N", 0.0, 0.8333, 0.1267], ["N", 1.0, 0.3333, 0.1267], ["Ga", 0.1667, 0.6667, 0.1692], ["Ga", 0.3333, 1.0, 0.1692], ["Ga", 0.1667, 0.1667, 0.1692], ["Ga", 0.3333, 0.5, 0.1692], ["Ga", 0.5, 0.8333, 0.1692], ["Ga", 0.5, 0.3333, 0.1692], ["Ga", 0.6667, 0.6667, 0.1692], ["Ga", 0.8333, 1.0, 0.1692], ["Ga", 0.6667, 0.1667, 0.1692], ["Ga", 0.8333, 0.5, 0.1692], ["Ga", 0.0, 0.8333, 0.1692], ["Ga", 1.0, 0.3333, 0.1692], ["N", 0.0, 0.5, 0.1831], ["N", 0.1667, 0.8333, 0.1831], ["N", 0.0, 0.0, 0.1831], ["N", 0.1667, 0.3333, 0.1831], ["N", 0.3333, 0.6667, 0.1831], ["N", 0.3333, 0.1667, 0.1831], ["N", 0.5, 0.5, 0.1831], ["N", 0.6667, 0.8333, 0.1831], ["N", 0.5, 0.0, 0.1831], ["N", 0.6667, 0.3333, 0.1831], ["N", 0.8333, 0.6667, 0.1831], ["N", 0.8333, 0.1667, 0.1831], ["Ga", 0.0, 0.5, 0.2256], ["Ga", 0.1667, 0.8333, 0.2256], ["Ga", 0.0, 0.0, 0.2256], ["Ga", 0.1667, 0.3333, 0.2256], ["Ga", 0.3333, 0.6667, 0.2256], ["Ga", 0.3333, 0.1667, 0.2256], ["Ga", 0.5, 0.5, 0.2256], ["Ga", 0.6667, 0.8333, 0.2256], ["Ga", 0.5, 0.0, 0.2256], ["Ga", 0.6667, 0.3333, 0.2256], ["Ga", 0.8333, 0.6667, 0.2256], ["Ga", 0.8333, 0.1667, 0.2256], ["N", 0.1667, 0.6667, 0.2395], ["N", 0.3333, 1.0, 0.2395], ["N", 0.1667, 0.1667, 0.2395], ["N", 0.3333, 0.5, 0.2395], ["N", 0.5, 0.8333, 0.2395], ["N", 0.5, 0.3333, 0.2395], ["N", 0.6667, 0.6667, 0.2395], ["N", 0.8333, 1.0, 0.2395], ["N", 0.6667, 0.1667, 0.2395], ["N", 0.8333, 0.5, 0.2395], ["N", 0.0, 0.8333, 0.2395], ["N", 1.0, 0.3333, 0.2395], ["H", 0.3333, 1.0, 0.2616], ["H", 0.1667, 0.1667, 0.2616], ["H", 0.3333, 0.5, 0.2616], ["H", 0.5, 0.8333, 0.2616], ["H", 0.6667, 0.6667, 0.2616], ["H", 0.6667, 0.1667, 0.2616], ["H", 0.8333, 0.5, 0.2616], ["H", 0.0, 0.8333, 0.2616], ["H", 1.0, 0.3333, 0.2616], ["O", 0.1563, 0.3614, 0.6483], ["O", 0.059, 0.7987, 0.6994], ["O", 0.5066, 0.5409, 0.8993], ["O", 0.2929, 0.5373, 0.9143], ["O", 0.7123, 0.9944, 0.8578], ["Ta", 0.0188, 0.1253, 0.735], ["O", 0.1989, 0.0163, 0.8216], ["B", 0.9505, 0.7125, 0.8274], ["O", 0.2671, 0.6948, 0.6501], ["O", 0.2365, 0.0583, 0.6441], ["O", 0.7741, 0.6556, 0.7369], ["O", 0.4364, 0.2276, 0.9064], ["B", 0.5495, 0.1327, 0.844], ["Ta", 0.7093, 0.6718, 0.8737], ["O", 0.0384, 0.0036, 0.7629], ["O", 0.6375, 0.2399, 0.8618], ["O", 0.2053, 0.2401, 0.7422], ["B", 0.1715, 0.3129, 0.6738], ["O", 0.5651, 0.6923, 0.8545], ["O", 0.8386, 0.1277, 0.8166], ["O", 0.4267, 0.2863, 0.7146], ["O", 0.0788, 0.2029, 0.8131], ["Ta", 0.8146, 0.9824, 0.6688], ["O", 0.3808, 0.1825, 0.9633], ["O", 0.6072, 0.0789, 0.8257], ["O", 0.994, 0.031, 0.6976], ["O", 0.9875, 0.7893, 0.8031], ["O", 0.0601, 0.3992, 0.8481], ["O", 0.2652, 0.2693, 0.6778], ["O", 0.9395, 0.202, 0.9183], ["B", 0.4609, 0.5744, 0.7289], ["Ta", 0.0403, 0.5323, 0.8649], ["B", 0.9045, 0.3181, 0.7624], ["O", 0.9584, 0.2444, 0.7491], ["B", 0.9549, 0.1298, 0.8274], ["O", 0.7073, 0.3689, 0.6537], ["O", 0.8027, 0.8672, 0.882], ["B", 0.1263, 0.6736, 0.6497], ["O", 0.3652, 0.3506, 0.7974], ["O", 0.0835, 0.3048, 0.6967], ["Ta", 0.1287, 0.3534, 0.9232], ["O", 0.9346, 0.5787, 0.7319], ["B", 0.315, 0.2126, 0.6977], ["O", 0.9498, 0.0566, 0.8518], ["Ta", 0.4018, 0.6445, 0.8787], ["O", 0.4866, 0.5538, 0.6499], ["B", 0.4662, 0.6045, 0.6745], ["O", 0.9646, 0.9623, 0.6472], ["O", 0.7693, 0.2793, 0.7587], ["Ta", 0.1088, 0.9511, 0.6741], ["B", 0.3443, 0.7391, 0.677], ["O", 0.331, 0.4557, 0.8562], ["Ta", 0.7045, 0.1935, 0.6793], ["O", 0.6151, 0.4418, 0.8671], ["B", 0.1333, 0.5144, 0.7767], ["O", 0.8251, 0.1821, 0.9628], ["O", 0.677, 0.8698, 0.6441], ["B", 0.307, 0.1035, 0.8379], ["O", 0.8177, 0.9653, 0.7457], ["O", 0.3159, 0.2239, 0.85], ["O", 0.0263, 0.6526, 0.8373], ["O", 0.1861, 0.6088, 0.7555], ["B", 0.72, 0.0683, 0.8332], ["O", 0.4551, 0.9926, 0.9107], ["O", 0.0177, 0.547, 0.646], ["O", 0.1246, 0.7976, 0.6472], ["Ta", 0.4821, 0.6566, 0.9413], ["B", 0.852, 0.6418, 0.9327], ["O", 0.5295, 0.7169, 0.7364], ["B", 0.0066, 0.5375, 0.9319], ["O", 0.9908, 0.4265, 0.7801], ["O", 0.186, 0.8963, 0.9613], ["O", 0.0431, 0.4787, 0.9087], ["O", 0.5841, 0.318, 0.7571], ["O", 0.3163, 0.1101, 0.7709], ["B", 0.8193, 0.1457, 0.9348], ["O", 0.2491, 0.0693, 0.7003], ["O", 0.299, 0.7868, 0.6989], ["Ta", 0.4045, 0.3474, 0.8828], ["O", 0.2217, 0.5031, 0.797], ["B", 0.8257, 0.5857, 0.7201], ["O", 0.8393, 0.154, 0.6486], ["O", 0.247, 0.663, 0.8683], ["O", 0.9662, 0.6298, 0.9236], ["O", 0.7625, 0.52, 0.6949], ["Ta", 0.3574, 0.0696, 0.9316], ["B", 0.6623, 0.2723, 0.7429], ["Ta", 0.7205, 0.7909, 0.7304], ["O", 0.5089, 0.7763, 0.9067], ["O", 0.7287, 0.0476, 0.6961], ["O", 0.0112, 0.9725, 0.9603], ["O", 0.111, 0.5321, 0.701], ["B", 0.0257, 0.3961, 0.6955], ["O", 0.1678, 0.0011, 0.9209], ["B", 0.7001, 0.38, 0.8663], ["O", 0.8196, 0.6375, 0.9609], ["Ta", 0.4016, 0.2972, 0.7556], ["O", 0.3502, 0.6748, 0.9627], ["O", 0.5581, 0.0812, 0.6519], ["Ta", 0.1318, 0.6945, 0.7243], ["Ta", 0.2421, 0.3738, 0.8191], ["O", 0.4581, 0.7258, 0.6769], ["O", 0.5064, 0.0262, 0.9582], ["O", 0.1742, 0.8335, 0.755], ["B", 0.5594, 0.0192, 0.9303], ["O", 0.484, 0.5071, 0.9608], ["O", 0.6359, 0.8001, 0.9608], ["Ta", 0.1454, 0.9441, 0.7816], ["O", 0.8384, 0.4534, 0.8718], ["O", 0.4092, 0.0734, 0.8443], ["B", 0.8217, 0.9741, 0.8647], ["O", 0.7459, 0.8073, 0.6915], ["O", 0.4447, 0.5338, 0.7005], ["B", 0.7604, 0.5075, 0.6651], ["O", 0.4371, 0.4877, 0.751], ["O", 0.7937, 0.6189, 0.6482], ["O", 0.6912, 0.06, 0.9221], ["O", 0.632, 0.219, 0.7148], ["O", 0.7751, 0.6531, 0.9109], ["O", 0.1619, 0.3346, 0.9609], ["O", 0.8872, 0.3379, 0.6909], ["B", 0.1072, 0.9498, 0.948], ["O", 0.8344, 0.6902, 0.8441], ["O", 0.014, 0.4934, 0.9588], ["O", 0.2303, 0.2854, 0.9033]]}, "structure_after_r2scan": {"lattice_angstrom": [[9.567, 5.524, 0.0], [-9.567, 5.524, 0.0], [0.0, 0.0, 46.057]], "sites_fractional": [["Ga", 0.9951, 0.4989, 0.6062], ["Ga", 0.1666, 0.8412, 0.607], ["Ga", 0.9965, 0.9975, 0.6077], ["Ga", 0.1662, 0.3366, 0.6094], ["Ga", 0.326, 0.6697, 0.6084], ["Ga", 0.322, 0.1552, 0.6109], ["Ga", 0.4968, 0.5051, 0.6124], ["Ga", 0.6644, 0.8323, 0.6055], ["Ga", 0.5074, 0.0102, 0.6125], ["Ga", 0.6674, 0.336, 0.6114], ["Ga", 0.8283, 0.66, 0.6096], ["Ga", 0.8337, 0.1654, 0.6089], ["N", 0.1636, 0.6698, 0.5934], ["N", 0.3399, 0.0007, 0.5949], ["N", 0.1634, 0.168, 0.5956], ["N", 0.3325, 0.5055, 0.5959], ["N", 0.4955, 0.8368, 0.5966], ["N", 0.4936, 0.3312, 0.5994], ["N", 0.6633, 0.6635, 0.5951], ["N", 0.833, 0.0009, 0.5935], ["N", 0.6698, 0.1722, 0.5958], ["N", 0.8279, 0.4965, 0.5939], ["N", 0.9943, 0.8302, 0.5947], ["N", 0.9987, 0.3329, 0.5951], ["Ga", 0.1666, 0.6672, 0.552], ["Ga", 0.3354, 0.0005, 0.553], ["Ga", 0.1666, 0.1672, 0.5532], ["Ga", 0.3338, 0.5009, 0.5534], ["Ga", 0.4984, 0.8346, 0.5534], ["Ga", 0.4992, 0.333, 0.5548], ["Ga", 0.6661, 0.6652, 0.553], ["Ga", 0.834, 0.0009, 0.5521], ["Ga", 0.667, 0.1677, 0.5535], ["Ga", 0.832, 0.4992, 0.5524], ["Ga", 0.9985, 0.8322, 0.5526], ["Ga", 0.9997, 0.3327, 0.5528], ["N", 0.0, 0.5, 0.5389], ["N", 0.1667, 0.8333, 0.5389], ["N", 0.0, 0.0, 0.5389], ["N", 0.1667, 0.3333, 0.5389], ["N", 0.3333, 0.6667, 0.5389], ["N", 0.3333, 0.1667, 0.5389], ["N", 0.5, 0.5, 0.5389], ["N", 0.6667, 0.8333, 0.5389], ["N", 0.5, 0.0, 0.5389], ["N", 0.6667, 0.3333, 0.5389], ["N", 0.8333, 0.6667, 0.5389], ["N", 0.8333, 0.1667, 0.5389], ["Ga", 0.0, 0.5, 0.4964], ["Ga", 0.1667, 0.8333, 0.4964], ["Ga", 0.0, 0.0, 0.4964], ["Ga", 0.1667, 0.3333, 0.4964], ["Ga", 0.3333, 0.6667, 0.4964], ["Ga", 0.3333, 0.1667, 0.4964], ["Ga", 0.5, 0.5, 0.4964], ["Ga", 0.6667, 0.8333, 0.4964], ["Ga", 0.5, 0.0, 0.4964], ["Ga", 0.6667, 0.3333, 0.4964], ["Ga", 0.8333, 0.6667, 0.4964], ["Ga", 0.8333, 0.1667, 0.4964], ["N", 0.1667, 0.6667, 0.4825], ["N", 0.3333, 1.0, 0.4825], ["N", 0.1667, 0.1667, 0.4825], ["N", 0.3333, 0.5, 0.4825], ["N", 0.5, 0.8333, 0.4825], ["N", 0.5, 0.3333, 0.4825], ["N", 0.6667, 0.6667, 0.4825], ["N", 0.8333, 1.0, 0.4825], ["N", 0.6667, 0.1667, 0.4825], ["N", 0.8333, 0.5, 0.4825], ["N", 0.0, 0.8333, 0.4825], ["N", 1.0, 0.3333, 0.4825], ["Ga", 0.1667, 0.6667, 0.44], ["Ga", 0.3333, 1.0, 0.44], ["Ga", 0.1667, 0.1667, 0.44], ["Ga", 0.3333, 0.5, 0.44], ["Ga", 0.5, 0.8333, 0.44], ["Ga", 0.5, 0.3333, 0.44], ["Ga", 0.6667, 0.6667, 0.44], ["Ga", 0.8333, 1.0, 0.44], ["Ga", 0.6667, 0.1667, 0.44], ["Ga", 0.8333, 0.5, 0.44], ["Ga", 0.0, 0.8333, 0.44], ["Ga", 1.0, 0.3333, 0.44], ["N", 0.0, 0.5, 0.4261], ["N", 0.1667, 0.8333, 0.4261], ["N", 0.0, 0.0, 0.4261], ["N", 0.1667, 0.3333, 0.4261], ["N", 0.3333, 0.6667, 0.4261], ["N", 0.3333, 0.1667, 0.4261], ["N", 0.5, 0.5, 0.4261], ["N", 0.6667, 0.8333, 0.4261], ["N", 0.5, 0.0, 0.4261], ["N", 0.6667, 0.3333, 0.4261], ["N", 0.8333, 0.6667, 0.4261], ["N", 0.8333, 0.1667, 0.4261], ["Ga", 0.0, 0.5, 0.3836], ["Ga", 0.1667, 0.8333, 0.3836], ["Ga", 0.0, 0.0, 0.3836], ["Ga", 0.1667, 0.3333, 0.3836], ["Ga", 0.3333, 0.6667, 0.3836], ["Ga", 0.3333, 0.1667, 0.3836], ["Ga", 0.5, 0.5, 0.3836], ["Ga", 0.6667, 0.8333, 0.3836], ["Ga", 0.5, 0.0, 0.3836], ["Ga", 0.6667, 0.3333, 0.3836], ["Ga", 0.8333, 0.6667, 0.3836], ["Ga", 0.8333, 0.1667, 0.3836], ["N", 0.1667, 0.6667, 0.3697], ["N", 0.3333, 1.0, 0.3697], ["N", 0.1667, 0.1667, 0.3697], ["N", 0.3333, 0.5, 0.3697], ["N", 0.5, 0.8333, 0.3697], ["N", 0.5, 0.3333, 0.3697], ["N", 0.6667, 0.6667, 0.3697], ["N", 0.8333, 1.0, 0.3697], ["N", 0.6667, 0.1667, 0.3697], ["N", 0.8333, 0.5, 0.3697], ["N", 0.0, 0.8333, 0.3697], ["N", 1.0, 0.3333, 0.3697], ["H", 0.3333, 1.0, 0.3476], ["H", 0.1667, 0.1667, 0.3476], ["H", 0.3333, 0.5, 0.3476], ["H", 0.5, 0.8333, 0.3476], ["H", 0.6667, 0.6667, 0.3476], ["H", 0.6667, 0.1667, 0.3476], ["H", 0.8333, 0.5, 0.3476], ["H", 0.0, 0.8333, 0.3476], ["H", 1.0, 0.3333, 0.3476], ["Ga", 0.0039, 0.4986, 0.9977], ["Ga", 0.1688, 0.8363, 0.0008], ["Ga", 0.0028, 0.9953, 0.9992], ["Ga", 0.169, 0.332, 0.0007], ["Ga", 0.3348, 0.668, 0.0016], ["Ga", 0.3371, 0.1656, 0.0013], ["Ga", 0.5013, 0.5015, 0.9997], ["Ga", 0.6676, 0.8312, 0.9994], ["Ga", 0.5039, 0.0008, 0.9994], ["Ga", 0.6679, 0.3324, 0.0067], ["Ga", 0.8355, 0.6651, 0.9986], ["Ga", 0.8378, 0.1674, 0.0004], ["N", 0.1659, 0.667, 0.0131], ["N", 0.3386, 0.9994, 0.0147], ["N", 0.1687, 0.164, 0.0138], ["N", 0.334, 0.4994, 0.0145], ["N", 0.5037, 0.8365, 0.0142], ["N", 0.5025, 0.3362, 0.0145], ["N", 0.6706, 0.6657, 0.0137], ["N", 0.8366, 0.9985, 0.0127], ["N", 0.6685, 0.1658, 0.0145], ["N", 0.8376, 0.4984, 0.0133], ["N", 0.9994, 0.8289, 0.0144], ["N", 0.0032, 0.3345, 0.014], ["Ga", 0.1662, 0.6667, 0.0559], ["Ga", 0.3342, 0.9994, 0.0565], ["Ga", 0.1663, 0.166, 0.0562], ["Ga", 0.3332, 0.4997, 0.0565], ["Ga", 0.5008, 0.8341, 0.0563], ["Ga", 0.499, 0.3342, 0.0572], ["Ga", 0.6675, 0.6668, 0.0559], ["Ga", 0.8339, 0.9992, 0.0557], ["Ga", 0.6664, 0.1647, 0.0571], ["Ga", 0.8361, 0.502, 0.0565], ["Ga", 0.9997, 0.8328, 0.0563], ["Ga", 0.0007, 0.3341, 0.0561], ["N", 0.0, 0.5, 0.0703], ["N", 0.1667, 0.8333, 0.0703], ["N", 0.0, 0.0, 0.0703], ["N", 0.1667, 0.3333, 0.0703], ["N", 0.3333, 0.6667, 0.0703], ["N", 0.3333, 0.1667, 0.0703], ["N", 0.5, 0.5, 0.0703], ["N", 0.6667, 0.8333, 0.0703], ["N", 0.5, 0.0, 0.0703], ["N", 0.6667, 0.3333, 0.0703], ["N", 0.8333, 0.6667, 0.0703], ["N", 0.8333, 0.1667, 0.0703], ["Ga", 0.0, 0.5, 0.1128], ["Ga", 0.1667, 0.8333, 0.1128], ["Ga", 0.0, 0.0, 0.1128], ["Ga", 0.1667, 0.3333, 0.1128], ["Ga", 0.3333, 0.6667, 0.1128], ["Ga", 0.3333, 0.1667, 0.1128], ["Ga", 0.5, 0.5, 0.1128], ["Ga", 0.6667, 0.8333, 0.1128], ["Ga", 0.5, 0.0, 0.1128], ["Ga", 0.6667, 0.3333, 0.1128], ["Ga", 0.8333, 0.6667, 0.1128], ["Ga", 0.8333, 0.1667, 0.1128], ["N", 0.1667, 0.6667, 0.1267], ["N", 0.3333, 1.0, 0.1267], ["N", 0.1667, 0.1667, 0.1267], ["N", 0.3333, 0.5, 0.1267], ["N", 0.5, 0.8333, 0.1267], ["N", 0.5, 0.3333, 0.1267], ["N", 0.6667, 0.6667, 0.1267], ["N", 0.8333, 1.0, 0.1267], ["N", 0.6667, 0.1667, 0.1267], ["N", 0.8333, 0.5, 0.1267], ["N", 0.0, 0.8333, 0.1267], ["N", 1.0, 0.3333, 0.1267], ["Ga", 0.1667, 0.6667, 0.1692], ["Ga", 0.3333, 1.0, 0.1692], ["Ga", 0.1667, 0.1667, 0.1692], ["Ga", 0.3333, 0.5, 0.1692], ["Ga", 0.5, 0.8333, 0.1692], ["Ga", 0.5, 0.3333, 0.1692], ["Ga", 0.6667, 0.6667, 0.1692], ["Ga", 0.8333, 1.0, 0.1692], ["Ga", 0.6667, 0.1667, 0.1692], ["Ga", 0.8333, 0.5, 0.1692], ["Ga", 0.0, 0.8333, 0.1692], ["Ga", 1.0, 0.3333, 0.1692], ["N", 0.0, 0.5, 0.1831], ["N", 0.1667, 0.8333, 0.1831], ["N", 0.0, 0.0, 0.1831], ["N", 0.1667, 0.3333, 0.1831], ["N", 0.3333, 0.6667, 0.1831], ["N", 0.3333, 0.1667, 0.1831], ["N", 0.5, 0.5, 0.1831], ["N", 0.6667, 0.8333, 0.1831], ["N", 0.5, 0.0, 0.1831], ["N", 0.6667, 0.3333, 0.1831], ["N", 0.8333, 0.6667, 0.1831], ["N", 0.8333, 0.1667, 0.1831], ["Ga", 0.0, 0.5, 0.2256], ["Ga", 0.1667, 0.8333, 0.2256], ["Ga", 0.0, 0.0, 0.2256], ["Ga", 0.1667, 0.3333, 0.2256], ["Ga", 0.3333, 0.6667, 0.2256], ["Ga", 0.3333, 0.1667, 0.2256], ["Ga", 0.5, 0.5, 0.2256], ["Ga", 0.6667, 0.8333, 0.2256], ["Ga", 0.5, 0.0, 0.2256], ["Ga", 0.6667, 0.3333, 0.2256], ["Ga", 0.8333, 0.6667, 0.2256], ["Ga", 0.8333, 0.1667, 0.2256], ["N", 0.1667, 0.6667, 0.2395], ["N", 0.3333, 1.0, 0.2395], ["N", 0.1667, 0.1667, 0.2395], ["N", 0.3333, 0.5, 0.2395], ["N", 0.5, 0.8333, 0.2395], ["N", 0.5, 0.3333, 0.2395], ["N", 0.6667, 0.6667, 0.2395], ["N", 0.8333, 1.0, 0.2395], ["N", 0.6667, 0.1667, 0.2395], ["N", 0.8333, 0.5, 0.2395], ["N", 0.0, 0.8333, 0.2395], ["N", 1.0, 0.3333, 0.2395], ["H", 0.3333, 1.0, 0.2616], ["H", 0.1667, 0.1667, 0.2616], ["H", 0.3333, 0.5, 0.2616], ["H", 0.5, 0.8333, 0.2616], ["H", 0.6667, 0.6667, 0.2616], ["H", 0.6667, 0.1667, 0.2616], ["H", 0.8333, 0.5, 0.2616], ["H", 0.0, 0.8333, 0.2616], ["H", 1.0, 0.3333, 0.2616], ["O", 0.1706, 0.3659, 0.648], ["O", 0.0586, 0.7856, 0.6984], ["O", 0.5054, 0.5067, 0.8956], ["O", 0.2991, 0.5138, 0.915], ["O", 0.715, 0.9581, 0.8554], ["Ta", 0.9908, 0.0846, 0.7379], ["O", 0.184, 0.981, 0.8223], ["B", 0.9455, 0.6741, 0.8272], ["O", 0.26, 0.688, 0.6488], ["O", 0.2298, 0.0426, 0.6425], ["O", 0.7532, 0.6263, 0.7365], ["O", 0.4441, 0.2062, 0.9074], ["B", 0.5522, 0.0979, 0.834], ["Ta", 0.703, 0.6332, 0.8729], ["O", 0.0133, 0.9623, 0.7648], ["O", 0.625, 0.2028, 0.8535], ["O", 0.1781, 0.204, 0.7429], ["B", 0.1634, 0.3016, 0.6733], ["O", 0.5625, 0.6585, 0.8523], ["O", 0.8417, 0.0748, 0.8128], ["O", 0.4072, 0.2738, 0.7147], ["O", 0.0829, 0.1724, 0.8124], ["Ta", 0.8074, 0.9697, 0.67], ["O", 0.3746, 0.168, 0.963], ["O", 0.6162, 0.0372, 0.8201], ["O", 0.9811, 0.009, 0.6997], ["O", 0.9816, 0.7476, 0.8026], ["O", 0.0564, 0.3621, 0.8463], ["O", 0.2368, 0.2341, 0.6774], ["O", 0.9406, 0.1815, 0.9196], ["B", 0.4248, 0.5445, 0.7275], ["Ta", 0.0344, 0.4932, 0.8642], ["B", 0.886, 0.2917, 0.7606], ["O", 0.9276, 0.2096, 0.7467], ["B", 0.9589, 0.0886, 0.8258], ["O", 0.7018, 0.3596, 0.6524], ["O", 0.8011, 0.8293, 0.8806], ["B", 0.1186, 0.664, 0.6493], ["O", 0.3544, 0.333, 0.7979], ["O", 0.0699, 0.2927, 0.6943], ["Ta", 0.134, 0.3286, 0.923], ["O", 0.9298, 0.5694, 0.7311], ["B", 0.2993, 0.192, 0.6976], ["O", 0.9534, 0.0211, 0.8511], ["Ta", 0.4029, 0.6093, 0.8772], ["O", 0.4877, 0.5189, 0.6516], ["B", 0.4476, 0.572, 0.6733], ["O", 0.9633, 0.9626, 0.6478], ["O", 0.7538, 0.267, 0.7584], ["Ta", 0.1048, 0.9394, 0.6736], ["B", 0.3376, 0.7193, 0.6755], ["O", 0.3233, 0.4173, 0.8555], ["Ta", 0.6926, 0.1801, 0.6794], ["O", 0.6154, 0.4062, 0.8658], ["B", 0.1205, 0.4892, 0.7747], ["O", 0.8202, 0.1784, 0.9623], ["O", 0.677, 0.8572, 0.6442], ["B", 0.3099, 0.0684, 0.8332], ["O", 0.789, 0.9279, 0.7476], ["O", 0.3342, 0.1795, 0.8512], ["O", 0.0241, 0.6171, 0.8377], ["O", 0.1732, 0.5813, 0.7532], ["B", 0.7238, 0.0238, 0.8296], ["O", 0.4481, 0.9643, 0.9121], ["O", 0.0115, 0.5371, 0.6452], ["O", 0.115, 0.787, 0.6465], ["Ta", 0.4795, 0.655, 0.9418], ["B", 0.854, 0.6211, 0.9316], ["O", 0.5021, 0.6877, 0.7338], ["B", 0.0082, 0.5148, 0.9309], ["O", 0.9798, 0.397, 0.7781], ["O", 0.1809, 0.881, 0.9615], ["O", 0.0461, 0.4524, 0.9084], ["O", 0.5605, 0.2932, 0.7571], ["O", 0.2937, 0.0877, 0.7714], ["B", 0.8183, 0.1342, 0.935], ["O", 0.2479, 0.05, 0.6997], ["O", 0.3, 0.7676, 0.6985], ["Ta", 0.4034, 0.312, 0.8811], ["O", 0.2098, 0.4849, 0.7958], ["B", 0.8167, 0.5684, 0.7196], ["O", 0.8309, 0.1409, 0.6488], ["O", 0.2445, 0.6203, 0.8665], ["O", 0.9587, 0.5972, 0.9205], ["O", 0.7578, 0.5072, 0.6939], ["Ta", 0.3545, 0.0501, 0.9323], ["B", 0.6432, 0.2532, 0.7428], ["Ta", 0.6941, 0.7572, 0.7308], ["O", 0.5136, 0.749, 0.9045], ["O", 0.7152, 0.0339, 0.6961], ["O", 0.0159, 0.9709, 0.9601], ["O", 0.0994, 0.52, 0.6982], ["B", 0.0137, 0.3823, 0.6937], ["O", 0.1659, 0.9827, 0.9205], ["B", 0.6931, 0.3381, 0.8622], ["O", 0.8462, 0.6418, 0.9602], ["Ta", 0.3789, 0.2741, 0.7559], ["O", 0.3472, 0.6757, 0.9621], ["O", 0.5494, 0.0699, 0.6512], ["Ta", 0.1272, 0.678, 0.7229], ["Ta", 0.227, 0.3552, 0.8184], ["O", 0.4456, 0.6963, 0.6719], ["O", 0.509, 0.0206, 0.9586], ["O", 0.1731, 0.8146, 0.7544], ["B", 0.5585, 0.0054, 0.9309], ["O", 0.4902, 0.5087, 0.9604], ["O", 0.6338, 0.8021, 0.9606], ["Ta", 0.1331, 0.9129, 0.782], ["O", 0.8312, 0.4021, 0.8691], ["O", 0.416, 0.0435, 0.8272], ["B", 0.8233, 0.9373, 0.8632], ["O", 0.7329, 0.7922, 0.6925], ["O", 0.4012, 0.5007, 0.6993], ["B", 0.756, 0.4976, 0.6642], ["O", 0.3993, 0.4595, 0.7502], ["O", 0.7925, 0.6116, 0.6477], ["O", 0.6902, 0.0485, 0.9219], ["O", 0.6162, 0.2044, 0.7144], ["O", 0.7637, 0.6179, 0.9113], ["O", 0.1672, 0.3174, 0.961], ["O", 0.8743, 0.3253, 0.6903], ["B", 0.1057, 0.9384, 0.9479], ["O", 0.8285, 0.6487, 0.8436], ["O", 0.0217, 0.4838, 0.9584], ["O", 0.2295, 0.2562, 0.9026]]}, "definitions": "The barrier for holes is the channel's valence edge less the insulator's, and that for electrons is the insulator's conduction edge less the channel's. By our own rule, the glass's valence edge passes over one filled level for every 20 anions, which in oxides usually puts it 0.2 to 0.7 eV under the highest, and with nitrogen can put it further. Its conduction edge passes over up to as many empty levels that are spread over fewer than ten atoms.", "run_times": ["r²SCAN and HSE06 on the channel's crystal (4 atoms): 11 s on 16 vCPUs (Intel Xeon).", "melt, quench and vibrations of the glass with PET-MAD, 6 runs (116 atoms): 1,143 to 2,749 s each on 4 vCPUs (AMD EPYC, Intel Xeon).", "r²SCAN relaxation of the glass in the DFT code, 6 runs (116 atoms): 215 to 746 s each on 16 vCPUs (AMD EPYC, Intel Xeon).", "levels of the glass in the DFT code, once with HSE06 and twice with dielectric-dependent PBE0, 6 runs (116 atoms): 225 to 488 s each on 16 vCPUs (AMD EPYC, Intel Xeon).", "melt and quench of the insulator on the channel with PET-MAD, 10 runs (293 atoms): 819 to 2,374 s each on 16 vCPUs (AMD EPYC, Intel Xeon).", "r²SCAN relaxation of the stack in the DFT code, 10 runs (383 atoms): 414 to 1,333 s each on 16 vCPUs (AMD EPYC, Intel Xeon)."]}